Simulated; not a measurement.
{"formula": "AuAsSe", "space_group": "Cm", "property": "band gap", "method": {"name": "HSE06, without phonons or spin–orbit coupling, but for the values that name the coupling", "program": "dft", "known_error": "In our tests HSE06 closed several narrow gaps, of up to 0.3 eV, and an optical one of 0.75 eV. A zero can also be false where the real crystal has a lower symmetry."}, "notes": ["The calculation keeps the crystal's symmetry, so it could miss a gap that needs orbitals or charges to order, or atoms to pair.", "The remaining notes are on the crystal's structure and ground state.", "The crystal lies 43 meV per atom above another structure of this formula, one from our own calculations in space group Pbca."], "values": {"band_gap_eV": 0.0, "band_gap_with_spin_orbit_eV": 0.0}, "structure": {"cell": {"a": 7.822, "b": 3.781, "c": 4.56, "beta": 93.5}, "sites": [["Au", "2a", 0, 0, 0], ["As", "2a", 0.3851, 0, 0.2935], ["Se", "2a", 0.6109, 0, 0.6789]], "relaxed_in": "r²SCAN+rVV10", "starting_structure": "a calculated one from the Alexandria database"}, "ground_state": {"method": "r²SCAN+rVV10", "program": "dft", "energy_above_hull_meV_per_atom": 43, "band_gap_eV": 0.0, "band_gap_with_spin_orbit_eV": 0.0, "magnetic_order": "none"}, "notes_on_the_results": {"notes": ["When HSE06 is made self-consistent with spin–orbit coupling, there is still no gap."]}, "run_times": {"this_property": ["HSE06 single point with band energies (3 atoms, 245 k-points, bands at 8 k-points): 17 s on 16 vCPUs (AMD EPYC).", "r²SCAN+SOC single point with band energies (3 atoms, 480 k-points, with a search for the band edges over many further k-points): 14 s on 16 vCPUs (AMD EPYC).", "HSE06+SOC single point with band energies (3 atoms, 245 k-points, bands at 5 k-points): 2.1 min on 16 vCPUs (AMD EPYC).", "r²SCAN single point (3 atoms, 144 k-points): 7 s on 4 vCPUs (AMD EPYC).", "r²SCAN single point (3 atoms, 3,240 k-points): 15 s on 16 vCPUs (AMD EPYC).", "r²SCAN single point with band energies (3 atoms, 672 k-points, bands at 888 k-points): 32 s on 4 vCPUs (AMD EPYC).", "Together these used 49 vCPU-minutes."]}}